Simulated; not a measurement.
{"formula": "RuSb2", "space_group": "Pnnm", "property": "relaxed structure and formation energy", "method": {"name": "r²SCAN", "program": "dft", "known_error": "On compounds other than oxides and halides in our tests, it missed measured formation enthalpies by 0.06 eV per atom and volumes by 1.6% on average."}, "notes": ["A learned potential took the relaxation's first steps, and DFT finished it. No distortion of lower symmetry was looked for, except any that an order of spins or orbitals brings, so the crystal may be unstable against one.", "The values with spin–orbit coupling rest on a further run, with no atom moved. All the others leave it out.", "The hull is built from a list of measured and predicted phases of these elements, in the same method. Most of those were relaxed by a learned potential and then loosely by DFT, which in a few left the potential's cell as it was.", "In our tests the cohesive energies of 22 transition metals missed by 0.4 eV per atom on average, and a compound carries its elements' errors in proportion.", "The formation energy is relative to hcp Ru and rhombohedral Sb.", "Our list of phases has no other structure of this formula, so none was compared."], "caution": "Some of these results are doubtful; see the notes after them.", "structure": {"cell": {"a": 5.979, "b": 6.714, "c": 3.214}, "sites": [["Ru", "2a", 0, 0, 0], ["Sb", "4g", 0.1825, 0.3588, 0]], "relaxed_in": "r²SCAN", "before_relaxation": {"source": "a measured one from the Crystallography Open Database", "space_group": "Pnnm", "cell": {"a": 5.951, "b": 6.674, "c": 3.179}, "sites": [["Ru", "2a", 0, 0, 0], ["Sb", "4g", 0.1812, 0.359, 0]]}}, "values": {"formation_energy_eV_per_atom": -0.286, "energy_above_hull_meV_per_atom": 0, "cohesive_energy_eV_per_atom": 4.08, "band_gap_eV": 0.15, "gap_is_direct": false, "least_direct_gap_eV": 0.6, "density_g_per_cm3": 8.87, "volume_Å3_per_atom": 21.5, "magnetic_order": "none", "formation_energy_with_spin_orbit_eV_per_atom": -0.283, "band_gap_with_spin_orbit_eV": 0.18, "least_direct_gap_with_spin_orbit_eV": 0.61, "dimensions_of_bonding": 3, "is_polar": false, "nearest_neighbours_Å": {"Ru–Sb": 2.64}, "neighbours": {"Ru": "6 Sb (2 at 2.64 and 4 at 2.66 Å) and 2 Ru at 3.21 Å", "Sb": "3 Ru (1 at 2.64 and 2 at 2.66 Å) and 3 Sb (1 at 2.89 and 2 at 3.21 Å)"}, "lowest_mixture_of_other_formulas": [{"formula": "RuSb3", "space_group": "Im-3", "share_of_atoms": 0.667, "formation_energy_eV_per_atom": -0.145, "structure_is_by_analogy": true}, {"formula": "RuSb", "space_group": "Pnma", "share_of_atoms": 0.333, "formation_energy_eV_per_atom": -0.149, "structure_is_from": "the Materials Project"}], "energy_above_that_mixture_meV_per_atom": -139}, "measured": ["Measured at an unlisted temperature: a = 5.951 Å, b = 6.674 Å and c = 3.179 Å (Acta Chemica Scandinavica A 31, 253, 1977; COD 9009915). The relaxed volume is 2.2% larger. In the measured cell, the relaxed fractional coordinates put every atom within 0.01 Å of its measured place.", "The measured enthalpy of formation is −0.174 ± 0.016 eV per atom, by direct synthesis calorimetry, taken here to be of the form with space group Pnnm (Meschel and Nash, Russian Journal of Physical Chemistry A, 2020).", "The measured band gap is 0.29 eV, above 250 K, from thermally activated resistivity, on a single crystal, taken here to be of the form with space group Pnnm (Sun et al., arXiv:0910.0784, 2009).", "A measured enthalpy of formation is usually for about 298 K, and from the elements in their standard states. It includes zero-point motion and the heat that the compound and its elements take up from 0 K, which a calculated formation energy leaves out.", "A measured gap includes the effects of vibrations and of spin–orbit coupling, which usually narrow it, and an optical one is lower again by the exciton's binding. Where the gap is indirect, a value that isn't said to be direct or indirect may be the lowest direct gap.", "Measured: band gap 0.29 eV (marcasite, single crystal, electrical resistivity).", "Measured: band gap 0.29 eV (orthorhombic marcasite-type, single crystal, electrical resistivity).", "Measured: band gap 0.3 eV (powder, 300 K, thermal activation of conductivity).", "Measured: density 9.063 g/cm³ (loellingite, 298 K).", "Measured: density 9.18 g/cm³ (loellingite, 298 K).", "Measured: formation enthalpy -50.39 kJ/mol (powder, high-temperature direct synthesis calorimetry).", "Measured: formation enthalpy -50.4 kJ/mol (give or take 0.016, by direct synthesis calorimetry).", "Measured: smallest direct gap 0.79 eV (orthorhombic marcasite-type, single crystal, along c, infrared reflectivity).", "Measured: volume 21.05 Å³/atom (diffraction)."], "notes_on_the_results": {"notes": ["With a gap as narrow as this crystal's, r²SCAN can put the wrong valley lowest, as it does in Ge.", "The relaxed crystal is itself among the listed phases, one from the Materials Project, and the Materials Project or the COD lists a sample in its space group.", "No moments survive from a start with parallel spins.", "The band gap is indirect, from the zone-boundary point k = (0.5, 0.5, 0.5) to a point near k = (0, 0, 0.28). The least direct gap lies at a point near k = (0, 0.3, 0.27). Here k is in the reciprocal axes of the conventional cell.", "In r²SCAN, a gap as narrow as this crystal's is often half the real one, or less."]}, "run_times": {"relaxation_and_ground_state": ["r²SCAN single point, 4 runs (6 atoms): from 5 s (90 k-points) to 11 s (72 k-points, spin-polarised) on 4 vCPUs, summing to 31 s.", "r²SCAN relaxation (6 atoms, 160 k-points, 6 steps): 28 s on 4 vCPUs (AMD EPYC).", "r²SCAN single point with band energies, 2 runs (6 atoms, 168 k-points): 6 s (bands at 25 k-points) and 15 s (bands at 168 k-points) on 4 vCPUs (AMD EPYC).", "r²SCAN+SOC single point with band energies (6 atoms, 90 k-points, bands at 15 k-points): 55 s on 4 vCPUs (Intel Xeon).", "Together these used 9.0 vCPU-minutes."]}}